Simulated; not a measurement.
{"formula": "Sn6SiO8", "space_group": "F-43m", "property": "surface energy and band edges", "of": {"face": "(1 1 0)", "termination": "2 Sn, with O at 0.25 Å beneath it as cut"}, "method": {"name": "r²SCAN on a slab, with HSE06 for the band edges that are marked so", "program": "dft", "known_error": "In our tests on ten faces, ionisation energies were on average 0.4 eV off in HSE06 and 0.8 in r²SCAN, and up to 1.1 and 1.7 too low (MgO), and seven faces' affinities 0.3 and 0.4 eV off on average, and up to 0.9 and 1.2; the surface energy is untested."}, "notes": ["The band edges are the crystal's own, and leave out the face's states in the gap.", "The cut parts a slightly buckled plane of atoms, and a face that ends in the whole plane can have very different values.", "The cut breaks 7.9 Sn–O (2.47 Å) bonds per nm², for the two new faces together.", "The slab is bare and stoichiometric. A learned potential (PET-OMat) chose its cut and starting positions, from which r²SCAN relaxed it, with its middle held. A reconstruction may have been missed.", "The values leave out spin–orbit coupling.", "The remaining notes are on the crystal's structure and ground state.", "The gap in r²SCAN is typically 20 to 30% too narrow, by our tests."], "caution": "Some of these results are doubtful; see the notes after them.", "structure": {"cell": {"a": 10.358}, "sites": [["Sn", "24f", 0.2411, 0, 0], ["Si", "4c", 0.25, 0.25, 0.25], ["O", "16e", 0.1579, 0.1579, 0.1579], ["O", "16e", 0.8964, 0.8964, 0.8964]], "relaxed_in": "r²SCAN", "starting_structure": "a calculated one from the Open Quantum Materials Database", "slab": {"atoms": 75, "thickness_A": 18.3, "surface_cell": {"a": 7.32, "b": 10.36, "gamma": 90.0}}}, "values": {"surface_energy_J_per_m2": 0.38, "ionisation_energy_eV": 5.09, "electron_affinity_eV": 3.34, "ionisation_energy_hse06_eV": 5.31, "electron_affinity_hse06_eV": 3.11, "gap_at_face_eV": 1.58, "filled_surface_states_above_valence_top_eV": 0.17, "tensile_surface_stress_averaged_over_directions_N_per_m": -0.9, "outer_atoms_move_out_from_slab_middle_A": {"Sn": -0.31}}, "ground_state": {"method": "r²SCAN", "program": "dft", "energy_above_hull_meV_per_atom": 54, "magnetic_order": "none"}, "notes_on_the_results": {"notes": ["Relaxing moves O atoms by up to 1.3 Å, so the values are of a face that has rearranged, and may no longer end as it was cut.", "The surface energy isn't converged with thickness: a thinner slab gives 0.44 J/m².", "The surface stress isn't converged with thickness: a thinner slab gives -0.3 N/m.", "The remaining notes are on the crystal's structure and ground state.", "Another structure of this formula, a measured one (COD 9010609) in space group P6_3mc, lies 9 meV per atom below the crystal."]}, "run_times": {"this_property": ["The learned potential PET-OMat, first guess at the structure, which DFT may not use (15 atoms): 9 s on 4 vCPUs (AMD EPYC).", "The learned potential PET-OMat, screening and relaxations of candidate slabs, 5 runs (at most 128 atoms): from 2.0 min (1 face) to 6.1 min (7 faces) on 16 vCPUs, summing to 17 min.", "r²SCAN relaxation in a fixed cell, 8 runs (cell with vacuum): from 11 s (30 atoms, 9 k-points, 6 steps) to 4.2 min (120 atoms, 4 k-points, 14 steps) on 16 vCPUs (AMD EPYC), summing to 9.2 min.", "r²SCAN single point, 16 runs: from 10 s (15 atoms, 45 k-points) to 2.5 min (15 atoms, 704 k-points) on 4 vCPUs (AMD EPYC), summing to 10 min.", "r²SCAN single point, 15 runs: from 12 s (15 atoms, 99 k-points) to 9.4 min (120 atoms, 32 k-points, cell with vacuum) on 16 vCPUs (AMD EPYC), summing to 38 min.", "r²SCAN single point with band energies, 4 runs (cell with vacuum): from 19 s (45 atoms, 9 k-points, bands at 11 k-points) to 3.8 min (120 atoms, 4 k-points, bands at 14 k-points) on 16 vCPUs, summing to 6.4 min.", "r²SCAN single point with band energies, 2 runs (15 atoms, bands at 1 k-point): 9 s (3×3×3 k-mesh) and 10 s (4×4×4 k-mesh) on 4 vCPUs (AMD EPYC).", "HSE06 single point (15 atoms, 4×4×4 k-mesh): 21 s on 16 vCPUs (AMD EPYC).", "HSE06 single point, 3 runs (cell with vacuum): from 3.0 min (30 atoms, 4 k-points) to 13 min (45 atoms, 4 k-points) on 16 vCPUs (AMD EPYC), summing to 23 min.", "Together these used 26 vCPU-hours.", "These runs were for 7 cuts of its faces together."]}}